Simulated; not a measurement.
{"formula": "Pd7InBi2Sb2", "space_group": "C2/m", "property": "Mössbauer parameters", "of": {"nucleus": "121Sb"}, "method": {"name": "r²SCAN", "program": "dft", "known_error": "In our tests its isomer shifts missed 16 measured ones by 0.5 mm/s on average, and its quadrupole couplings missed 83 measured ones of various elements, three of them Sb's, by 10% in the median."}, "notes": ["The parameters are for atoms at rest. Velocities are for the γ ray of 37.13 keV. The coupling is eQVzz, for the ground level's tabulated quadrupole moment Q of −543 mb (Stone, IAEA, INDC(NDS)-0833, 2021).", "The isomer shift is against InSb, from the density at the nucleus by a straight line that is fitted to the measured shifts of 16 sites. In our tests that line put InSb itself at +0.47 mm/s, and not at zero. How well it ranks similar crystals hasn't been tested.", "Spin–orbit coupling is left out, which can move the gradients at and beside In, Bi and Sb. In our tests it moved some heavy elements' by next to nothing, and Bi's in Bi₂Se₃ by over half."], "structure": {"cell": {"a": 5.722, "b": 5.73, "c": 15.166, "beta": 96.35}, "sites": [["Pd", "2a", 0, 0, 0], ["Pd", "4i", 0.1329, 0, 0.4177], ["Pd", "8j", 0.2112, 0.2501, 0.868], ["In", "2b", 0, 0.5, 0], ["Bi", "4i", 0.3666, 0, 0.59], ["Sb", "4i", 0.0712, 0, 0.2427]], "relaxed_in": "r²SCAN", "starting_structure": "a calculated one from the Alexandria database"}, "values": {"sites": {"Sb": {"isomer_shift_mm_per_s": -0.15, "quadrupole_coupling_mm_per_s": 6.62, "Vzz_1e21_V_per_m2": -15.1, "asymmetry": 0.03, "Vzz_axis": "towards a neighbouring Pd"}}}, "ground_state": {"method": "r²SCAN", "program": "dft", "energy_above_hull_meV_per_atom": 72, "magnetic_order": "none"}, "notes_on_the_results": {"notes": ["By Löwdin's projections, Sb's valence shell holds 1.67 s and 3.26 p electrons, of which the p orbital along the axis of Vzz holds 1.18 electrons, and the two across it 1.04 each on average. These counts move charge from anions to cations, so they compare only between sites with like neighbours, and to about 0.03 electron. In our tests an imbalance of under 0.2 electron followed the gradient poorly. In a few test crystals an s electron was worth about −19 mm/s of shift, and a p electron +1."]}, "run_times": {"this_property": ["r²SCAN single point with electric field gradients, 2 runs (12 atoms): 17 s (864 k-points) and 28 s (405 k-points) on 16 vCPUs.", "r²SCAN single point (12 atoms, 405 k-points): 13 s on 16 vCPUs (AMD EPYC).", "Together these used 15 vCPU-minutes."]}}